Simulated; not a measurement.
{"material": "monolayer GaSe on Au(110)", "family": "contacts to monolayer semiconductors", "design": {"channel": "GaSe", "contact": "Au", "face": "(110)"}, "system": "monolayer GaSe on Au(110)", "channel": "GaSe", "contact": "Au", "contact_structure": "fcc", "contact_face": "(110)", "method": "One unstrained sheet on a slab of the contact, relaxed in r²SCAN+rVV10 by our DFT code, with 0.1 eV of Gaussian smearing, from a structure that the learned potential PET-MAD had chosen and relaxed. The free sheet's HSE06 band edges, with spin–orbit shifts from r²SCAN in VASP, are placed by the electrostatic potential at the sheet's innermost atoms. The values are the cells' weighted mean.", "check_against_measurements": {"summary": "Against published spectra of 18 monolayers on clean conductors (such as those of Bruix et al.), hole barriers were 0.20 eV off (root mean square, and 0.64 at worst), and the change from one channel to another 0.13 eV off, while three monolayer transistors' electron barriers (Xing et al. and Liu et al.) were 0.16 to 0.63 eV under the calculated ones. The change from one contact to another is much less sure: in those spectra it was 0.23 eV off, no better than predicting no change (0.20), and in devices, mostly of thicker flakes that were calculated as one sheet, it was 0.34 eV off against 0.42, a gain that rests on one laboratory's series, with only 5 of 14 large calculated changes measured at half their size or more. One more measured contact gave no result, as its relaxation didn't settle. A later comparison, with one spectrum each of MoSSe, WSSe, PtTe₂, phosphorene, arsenene and PbI₂ (such as that of Sakano et al.), was worse: their hole barriers were 0.38 eV off (0.73 for phosphorene), and a change of channel 0.41 eV, against 0.73 for predicting none. Beyond those, only the dichalcogenides of Mo and W, PtSe₂, InSe and GaSe were compared. The other properties, the metallic compounds and most of the other contacts weren't.", "properties": {"electron barrier": {"bar": "missed, with an error of 0.23 eV in a change of contact in spectra, against 0.20 for predicting no change, though it met the bar in devices and, over all the spectra, for a change of channel", "least_change_taken_as_resolved": "0.45 eV"}, "hole barrier": {"bar": "missed, with an error of 0.23 eV in a change of contact in spectra, against 0.20 for predicting no change, though it met the bar in devices and, over all the spectra, for a change of channel", "least_change_taken_as_resolved": "0.45 eV"}}, "failed": {"a barrier's change between two contacts, against spectra": "an error in a change of 0.23 eV, against a bar of 0.40 and 0.20 for predicting no change, though it beat that against devices"}}, "limits": "This is an ideal, clean and static contact to an undoped sheet, unlike a metal that is evaporated straight onto one. The free sheet's edges are moved rigidly, which leaves out the contact's screening of the gap and the mixing of their states. Barriers read from transistors can be far lower. Only pure Fe, Co and Ni have spin, and no charge density wave is looked for, though a contact's free top layer can relax into one. The sheet can shift one thin slab's work function by up to about 0.3 eV.", "caution": "Some of these results are doubtful; see the notes after them.", "definitions": "The electron barrier is the sheet's conduction edge less the Fermi level, and the hole barrier the Fermi level less its valence edge. The spacing is between the two facing planes of atoms. The work of separation parts the two without letting either relax.", "free_sheet": {"structure": "GaSe type", "lattice_A": [3.75, 3.75], "ionisation_energy_eV": 6.312, "electron_affinity_eV": 3.324}, "values": {"electron_barrier_eV": 0.809, "hole_barrier_eV": 2.179, "work_function_of_slab_underside_eV": 5.007, "vacuum_level_change_on_adding_sheet_eV": -0.863, "rigid_work_of_separation_J_per_m2": 0.596, "spacing_between_outer_planes_A": 2.6}, "cells": [{"contact_thickness": "6 planes", "contact_strains": [0.0403, -0.0149], "area_A2": 97.44, "weight": 0.5, "values": {"electron_barrier_eV": 0.758, "hole_barrier_eV": 2.23, "work_function_of_slab_underside_eV": 4.91, "vacuum_level_change_on_adding_sheet_eV": -0.822, "rigid_work_of_separation_J_per_m2": 0.633, "spacing_between_outer_planes_A": 2.578}, "largest_force_eV_per_A": 0.021, "structure_from_learned_potential": {"cell_A": [[-1.875, 9.743, 0.0], [-9.376, -3.248, 0.0], [0.0, 0.0, 28.519]], "symbols": ["Ga", "Ga", "Se", "Se", "Ga", "Ga", "Se", "Se", "Ga", "Ga", "Se", "Se", "Ga", "Ga", "Se", "Se", "Ga", "Ga", "Se", "Se", "Ga", "Ga", "Se", "Se", "Ga", "Ga", "Se", "Se", "Ga", "Ga", "Se", "Se", "Au", "Au", "Au", "Au", "Au", "Au", "Au", "Au", "Au", "Au", "Au", "Au", "Au", "Au", "Au", "Au", "Au", "Au", "Au", "Au", "Au", "Au", "Au", "Au", "Au", "Au", "Au", "Au", "Au", "Au", "Au", "Au", "Au", "Au", "Au", "Au", "Au", "Au", "Au", "Au", "Au", "Au", "Au", "Au", "Au", "Au", "Au", "Au"], "positions_A": [[-15.484, 3.533, 20.355], [-15.462, 3.512, 17.914], [-15.485, 5.709, 21.5], [-15.502, 5.661, 16.704], [-17.358, 6.792, 20.32], [-17.359, 6.81, 17.865], [-17.357, 8.946, 21.517], [-17.367, 8.95, 16.683], [-11.73, 3.544, 20.323], [-11.724, 3.521, 17.868], [-11.735, 5.713, 21.486], [-11.725, 5.732, 16.698], [-13.617, 6.786, 20.315], [-13.62, 6.812, 17.857], [-13.612, 8.946, 21.496], [-13.629, 8.969, 16.683], [-15.492, 10.034, 20.337], [-15.496, 10.026, 17.89], [-15.474, 12.202, 21.507], [-15.476, 12.19, 16.705], [-7.982, 3.535, 20.355], [-7.976, 3.501, 17.915], [-7.988, 5.706, 21.519], [-7.955, 5.671, 16.736], [-9.85, 6.79, 20.33], [-9.853, 6.792, 17.876], [-9.858, 8.957, 21.491], [-9.884, 8.972, 16.719], [-11.743, 10.042, 20.333], [-11.768, 10.058, 17.886], [-11.742, 12.203, 21.512], [-11.715, 12.206, 16.692], [-4.71, -1.542, 14.082], [-8.624, -0.463, 14.11], [0.006, -0.071, 14.072], [-3.983, 1.298, 14.045], [-7.965, 2.425, 14.099], [-3.277, 4.078, 14.054], [-7.308, 5.331, 14.133], [-2.589, 6.847, 14.014], [-4.982, 6.12, 12.813], [-7.03, -2.44, 12.78], [-9.597, 4.432, 12.791], [-2.355, -0.801, 12.772], [-6.33, 0.447, 12.782], [-1.596, 2.014, 12.812], [-5.66, 3.316, 12.822], [-0.899, 4.819, 12.815], [-3.282, 4.06, 11.235], [-7.266, 5.278, 11.235], [-7.969, 2.436, 11.235], [-2.578, 6.902, 11.235], [-6.563, 8.12, 11.235], [-1.875, 9.743, 11.235], [-3.985, 1.218, 11.235], [-8.672, -0.406, 11.235], [-1.641, 2.03, 9.835], [-5.625, 3.248, 9.835], [-6.328, 0.406, 9.835], [-0.938, 4.872, 9.835], [-4.922, 6.09, 9.835], [-9.61, 4.466, 9.835], [-4.219, 8.932, 9.835], [-8.907, 7.308, 9.835], [0.0, 0.0, 8.245], [-3.985, 1.218, 8.245], [-4.688, -1.624, 8.245], [-8.672, -0.406, 8.245], [-3.282, 4.06, 8.245], [-7.969, 2.436, 8.245], [-2.578, 6.902, 8.245], [-7.266, 5.278, 8.245], [-9.61, 4.466, 7.0], [-2.344, -0.812, 7.0], [-4.922, 6.09, 7.0], [-7.032, -2.436, 7.0], [-1.641, 2.03, 7.0], [-6.328, 0.406, 7.0], [-0.938, 4.872, 7.0], [-5.625, 3.248, 7.0]]}, "structure_after_dft": {"cell_A": [[-1.875, 9.743, 0.0], [-9.376, -3.248, 0.0], [0.0, 0.0, 28.519]], "symbols": ["Ga", "Ga", "Se", "Se", "Ga", "Ga", "Se", "Se", "Ga", "Ga", "Se", "Se", "Ga", "Ga", "Se", "Se", "Ga", "Ga", "Se", "Se", "Ga", "Ga", "Se", "Se", "Ga", "Ga", "Se", "Se", "Ga", "Ga", "Se", "Se", "Au", "Au", "Au", "Au", "Au", "Au", "Au", "Au", "Au", "Au", "Au", "Au", "Au", "Au", "Au", "Au", "Au", "Au", "Au", "Au", "Au", "Au", "Au", "Au", "Au", "Au", "Au", "Au", "Au", "Au", "Au", "Au", "Au", "Au", "Au", "Au", "Au", "Au", "Au", "Au", "Au", "Au", "Au", "Au", "Au", "Au", "Au", "Au"], "positions_A": [[-15.486, 3.533, 20.26], [-15.459, 3.516, 17.834], [-15.489, 5.711, 21.392], [-15.502, 5.67, 16.636], [-17.362, 6.796, 20.228], [-17.36, 6.817, 17.792], [-17.358, 8.951, 21.41], [-17.368, 8.95, 16.594], [-11.734, 3.54, 20.232], [-11.721, 3.514, 17.794], [-11.739, 5.711, 21.378], [-11.719, 5.723, 16.632], [-13.619, 6.789, 20.221], [-13.612, 6.811, 17.782], [-13.613, 8.949, 21.392], [-13.63, 8.968, 16.608], [-15.491, 10.035, 20.238], [-15.5, 10.028, 17.805], [-15.479, 12.199, 21.405], [-15.476, 12.194, 16.624], [-7.987, 3.53, 20.252], [-7.982, 3.495, 17.821], [-7.992, 5.7, 21.407], [-7.952, 5.673, 16.657], [-9.852, 6.792, 20.236], [-9.846, 6.791, 17.8], [-9.861, 8.959, 21.385], [-9.88, 8.97, 16.645], [-11.744, 10.046, 20.237], [-11.767, 10.058, 17.805], [-11.742, 12.203, 21.411], [-11.721, 12.202, 16.598], [-4.714, -1.547, 14.048], [-8.63, -0.443, 14.065], [0.018, -0.074, 14.042], [-3.989, 1.292, 14.023], [-7.967, 2.428, 14.074], [-3.276, 4.065, 14.034], [-7.305, 5.309, 14.077], [-2.582, 6.836, 14.01], [-4.968, 6.125, 12.827], [-7.031, -2.439, 12.807], [-9.605, 4.416, 12.801], [-2.35, -0.81, 12.812], [-6.329, 0.455, 12.795], [-1.602, 1.996, 12.827], [-5.653, 3.313, 12.82], [-0.907, 4.81, 12.816], [-3.282, 4.06, 11.254], [-7.266, 5.278, 11.254], [-7.969, 2.436, 11.254], [-2.578, 6.902, 11.254], [-6.563, 8.12, 11.254], [-1.875, 9.743, 11.254], [-3.985, 1.218, 11.254], [-8.672, -0.406, 11.254], [-1.641, 2.03, 9.924], [-5.625, 3.248, 9.924], [-6.328, 0.406, 9.924], [-0.938, 4.872, 9.924], [-4.922, 6.09, 9.924], [-9.61, 4.466, 9.924], [-4.219, 8.932, 9.924], [-8.907, 7.308, 9.924], [0.0, 0.0, 8.35], [-3.985, 1.218, 8.35], [-4.688, -1.624, 8.35], [-8.672, -0.406, 8.35], [-3.282, 4.06, 8.35], [-7.969, 2.436, 8.35], [-2.578, 6.902, 8.35], [-7.266, 5.278, 8.35], [-9.61, 4.466, 7.13], [-2.344, -0.812, 7.13], [-4.922, 6.09, 7.13], [-7.032, -2.436, 7.13], [-1.641, 2.03, 7.13], [-6.328, 0.406, 7.13], [-0.938, 4.872, 7.13], [-5.625, 3.248, 7.13]]}}, {"contact_thickness": "7 planes", "contact_strains": [0.0403, -0.0149], "area_A2": 97.44, "weight": 0.5, "values": {"electron_barrier_eV": 0.861, "hole_barrier_eV": 2.127, "work_function_of_slab_underside_eV": 5.104, "vacuum_level_change_on_adding_sheet_eV": -0.905, "rigid_work_of_separation_J_per_m2": 0.56, "spacing_between_outer_planes_A": 2.623}, "largest_force_eV_per_A": 0.013, "structure_from_learned_potential": {"cell_A": [[-1.875, 9.743, 0.0], [-9.376, -3.248, 0.0], [0.0, 0.0, 29.951]], "symbols": ["Ga", "Ga", "Se", "Se", "Ga", "Ga", "Se", "Se", "Ga", "Ga", "Se", "Se", "Ga", "Ga", "Se", "Se", "Ga", "Ga", "Se", "Se", "Ga", "Ga", "Se", "Se", "Ga", "Ga", "Se", "Se", "Ga", "Ga", "Se", "Se", "Au", "Au", "Au", "Au", "Au", "Au", "Au", "Au", "Au", "Au", "Au", "Au", "Au", "Au", "Au", "Au", "Au", "Au", "Au", "Au", "Au", "Au", "Au", "Au", "Au", "Au", "Au", "Au", "Au", "Au", "Au", "Au", "Au", "Au", "Au", "Au", "Au", "Au", "Au", "Au", "Au", "Au", "Au", "Au", "Au", "Au", "Au", "Au", "Au", "Au", "Au", "Au", "Au", "Au", "Au", "Au"], "positions_A": [[-15.484, 3.53, 21.786], [-15.464, 3.509, 19.345], [-15.487, 5.706, 22.931], [-15.505, 5.658, 18.134], [-17.36, 6.789, 21.752], [-17.362, 6.807, 19.297], [-17.359, 8.943, 22.949], [-17.37, 8.946, 18.113], [-11.731, 3.542, 21.754], [-11.726, 3.516, 19.299], [-11.737, 5.71, 22.916], [-11.726, 5.728, 18.127], [-13.62, 6.782, 21.745], [-13.621, 6.808, 19.286], [-13.614, 8.942, 22.926], [-13.632, 8.965, 18.111], [-15.494, 10.031, 21.768], [-15.498, 10.022, 19.32], [-15.475, 12.199, 22.939], [-15.478, 12.187, 18.134], [-7.984, 3.532, 21.787], [-7.978, 3.498, 19.347], [-7.99, 5.703, 22.951], [-7.956, 5.668, 18.166], [-9.851, 6.787, 21.761], [-9.855, 6.787, 19.306], [-9.86, 8.954, 22.922], [-9.886, 8.968, 18.149], [-11.746, 10.039, 21.763], [-11.77, 10.053, 19.316], [-11.744, 12.2, 22.944], [-11.716, 12.202, 18.122], [-4.712, -1.54, 15.522], [-8.623, -0.464, 15.545], [0.008, -0.074, 15.512], [-3.988, 1.297, 15.489], [-7.966, 2.424, 15.542], [-3.279, 4.076, 15.498], [-7.311, 5.33, 15.567], [-2.586, 6.846, 15.462], [-4.978, 6.121, 14.262], [-7.031, -2.442, 14.221], [-9.6, 4.428, 14.232], [-2.355, -0.803, 14.219], [-6.331, 0.448, 14.223], [-1.6, 2.011, 14.26], [-5.66, 3.315, 14.266], [-0.902, 4.817, 14.261], [-3.282, 4.06, 12.699], [-7.266, 5.278, 12.699], [-7.969, 2.436, 12.699], [-2.578, 6.902, 12.699], [-6.563, 8.12, 12.699], [-1.875, 9.743, 12.699], [-3.985, 1.218, 12.699], [-8.672, -0.406, 12.699], [-1.641, 2.03, 11.23], [-5.625, 3.248, 11.23], [-6.328, 0.406, 11.23], [-0.938, 4.872, 11.23], [-4.922, 6.09, 11.23], [-9.61, 4.466, 11.23], [-4.219, 8.932, 11.23], [-8.907, 7.308, 11.23], [0.0, 0.0, 9.829], [-3.985, 1.218, 9.829], [-4.688, -1.624, 9.829], [-8.672, -0.406, 9.829], [-3.282, 4.06, 9.829], [-7.969, 2.436, 9.829], [-2.578, 6.902, 9.829], [-7.266, 5.278, 9.829], [-9.61, 4.466, 8.218], [-2.344, -0.812, 8.218], [-4.922, 6.09, 8.218], [-7.032, -2.436, 8.218], [-1.641, 2.03, 8.218], [-6.328, 0.406, 8.218], [-0.938, 4.872, 8.218], [-5.625, 3.248, 8.218], [-7.969, 2.436, 7.0], [-2.578, 6.902, 7.0], [-3.282, 4.06, 7.0], [-7.266, 5.278, 7.0], [0.0, 0.0, 7.0], [-4.688, -1.624, 7.0], [-8.672, -0.406, 7.0], [-3.985, 1.218, 7.0]]}, "structure_after_dft": {"cell_A": [[-1.875, 9.743, 0.0], [-9.376, -3.248, 0.0], [0.0, 0.0, 29.951]], "symbols": ["Ga", "Ga", "Se", "Se", "Ga", "Ga", "Se", "Se", "Ga", "Ga", "Se", "Se", "Ga", "Ga", "Se", "Se", "Ga", "Ga", "Se", "Se", "Ga", "Ga", "Se", "Se", "Ga", "Ga", "Se", "Se", "Ga", "Ga", "Se", "Se", "Au", "Au", "Au", "Au", "Au", "Au", "Au", "Au", "Au", "Au", "Au", "Au", "Au", "Au", "Au", "Au", "Au", "Au", "Au", "Au", "Au", "Au", "Au", "Au", "Au", "Au", "Au", "Au", "Au", "Au", "Au", "Au", "Au", "Au", "Au", "Au", "Au", "Au", "Au", "Au", "Au", "Au", "Au", "Au", "Au", "Au", "Au", "Au", "Au", "Au", "Au", "Au", "Au", "Au", "Au", "Au"], "positions_A": [[-15.496, 3.527, 21.738], [-15.471, 3.511, 19.312], [-15.494, 5.704, 22.871], [-15.501, 5.662, 18.108], [-17.363, 6.79, 21.703], [-17.36, 6.808, 19.264], [-17.359, 8.948, 22.878], [-17.366, 8.947, 18.072], [-11.738, 3.536, 21.702], [-11.726, 3.517, 19.263], [-11.743, 5.703, 22.855], [-11.725, 5.725, 18.1], [-13.623, 6.783, 21.701], [-13.615, 6.804, 19.263], [-13.613, 8.947, 22.865], [-13.621, 8.961, 18.088], [-15.49, 10.031, 21.708], [-15.496, 10.027, 19.274], [-15.482, 12.194, 22.875], [-15.488, 12.195, 18.102], [-7.989, 3.527, 21.722], [-7.983, 3.498, 19.291], [-7.998, 5.692, 22.886], [-7.963, 5.673, 18.121], [-9.858, 6.786, 21.713], [-9.849, 6.789, 19.275], [-9.862, 8.955, 22.863], [-9.876, 8.965, 18.11], [-11.741, 10.041, 21.711], [-11.758, 10.054, 19.279], [-11.745, 12.199, 22.881], [-11.723, 12.2, 18.074], [-4.711, -1.543, 15.473], [-8.631, -0.446, 15.491], [0.018, -0.077, 15.469], [-3.992, 1.299, 15.453], [-7.966, 2.425, 15.501], [-3.276, 4.064, 15.462], [-7.302, 5.314, 15.5], [-2.575, 6.824, 15.442], [-4.958, 6.12, 14.215], [-7.03, -2.44, 14.194], [-9.604, 4.419, 14.19], [-2.347, -0.811, 14.196], [-6.328, 0.452, 14.182], [-1.609, 2.0, 14.215], [-5.653, 3.309, 14.211], [-0.907, 4.814, 14.206], [-3.282, 4.06, 12.69], [-7.266, 5.278, 12.69], [-7.969, 2.436, 12.69], [-2.578, 6.902, 12.69], [-6.563, 8.12, 12.69], [-1.875, 9.743, 12.69], [-3.985, 1.218, 12.69], [-8.672, -0.406, 12.69], [-1.641, 2.03, 11.258], [-5.625, 3.248, 11.258], [-6.328, 0.406, 11.258], [-0.938, 4.872, 11.258], [-4.922, 6.09, 11.258], [-9.61, 4.466, 11.258], [-4.219, 8.932, 11.258], [-8.907, 7.308, 11.258], [0.0, 0.0, 9.876], [-3.985, 1.218, 9.876], [-4.688, -1.624, 9.876], [-8.672, -0.406, 9.876], [-3.282, 4.06, 9.876], [-7.969, 2.436, 9.876], [-2.578, 6.902, 9.876], [-7.266, 5.278, 9.876], [-9.61, 4.466, 8.307], [-2.344, -0.812, 8.307], [-4.922, 6.09, 8.307], [-7.032, -2.436, 8.307], [-1.641, 2.03, 8.307], [-6.328, 0.406, 8.307], [-0.938, 4.872, 8.307], [-5.625, 3.248, 8.307], [-7.969, 2.436, 7.083], [-2.578, 6.902, 7.083], [-3.282, 4.06, 7.083], [-7.266, 5.278, 7.083], [0.0, 0.0, 7.083], [-4.688, -1.624, 7.083], [-8.672, -0.406, 7.083], [-3.985, 1.218, 7.083]]}}], "notes_on_the_results": {"notes": ["some of the sheet's atoms lie about a bond's length from the contact's, so mixed states may lie in its gap"]}, "run_times": ["starting structure from the learned potential PET-MAD, 2 runs (80 to 88 atoms): 31 to 33 s each on 16 vCPUs (AMD EPYC).", "r²SCAN+rVV10 relaxation in our DFT code, 2 runs (80 to 88 atoms): 423 to 526 s each on 16 vCPUs (AMD EPYC).", "r²SCAN+rVV10 single point in our DFT code, 2 runs (80 to 88 atoms): 160 to 257 s each on 60 vCPUs (Intel Xeon).", "r²SCAN+rVV10 single points on the whole and its two parts in our DFT code, 2 runs (80 to 88 atoms): 278 to 844 s each on 16 vCPUs (AMD EPYC)."]}